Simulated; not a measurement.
{"material": "amorphous Si₈₈Al₁₂ oxynitride with 11% N", "family": "silicate glasses and oxynitrides", "design": {"base": "Si", "second": "Al", "second_percent": 12, "third": null, "third_percent": 0, "fourth": null, "fourth_percent": 0, "nitrogen": 11}, "nominal_atomic_percent": {"Al": 4.23, "N": 7.13, "O": 57.65, "Si": 31.0}, "method": "One cell of this glass, which learned potentials quenched from the melt and DFT then relaxed. One cell's values scatter about the glass's. Springs kept the hot anions from pairing. So fast a quench leaves more disorder than a real glass has, and the composition may really crystallise or unmix. VASP then calculated the cells in r²SCAN+rVV10 at one k-point, without spin. A cell counts as relaxed if no force is over 0.15 eV/Å. A learned potential proposes how the ions follow a strain or a field, and directions in which it slides are pinned. That can leave one cell's modulus a fifth too high. The moduli are Voigt's averages, an upper bound. Neighbours are counted within 1.32 times the cation's usual distance to its three nearest anions, and their means are over the cations. The mean bond length averages each kind of bond's median. The formation energy is from the elements' crystals and molecules, whose runs had their own cutoff and k-meshes, with no correction. The electrons' responses are plain r²SCAN's. The spectrum is of independent electrons on a finer mesh, with the empty bands raised by HSE06's shift. Tauc's line is fitted where α is 30,000 to 200,000 per cm, and no gap is given where it ends well below the cells' lowest transitions. The index is at 633 nm, from ε∞ in a finite field, with that spectrum's dispersion.", "check_against_measurements": {"summary": "Against measurements on dense films and bulk glasses of oxides and oxynitrides, this method's mean error, and its root-mean-square error in a change, were: density 1% low and 5% (45 cases); Young's modulus 18% low and 21% (29 cases); index 1% high and 3% (34 cases); dielectric constant κ 3% low and 37% (76 cases); Tauc gap 13% low and 23% (31 cases, and 1 with no value). Over amorphous materials of all sorts, they were 1% high and 2% for 50 bond lengths, and 1% high and 13% for 53 coordination numbers. No formation energy or thermal conductivity was compared.", "properties": {"density": {"bar": "met", "least_change_taken_as_resolved": "12%"}, "Young's modulus": {"bar": "missed, with an error in a change of 21% (23% among films), against a bar of 11% and 64% for predicting no change", "least_change_taken_as_resolved": "26%"}, "refractive index": {"bar": "missed, with an error in a change of 4.1% among films, against a bar of 3.5% and 19% for predicting no change", "least_change_taken_as_resolved": "7%"}, "dielectric constant κ": {"bar": "missed, with an error in a change of 37% (45% among films), against a bar of 15% and 90% for predicting no change", "least_change_taken_as_resolved": "57%"}, "Tauc gap": {"bar": "missed, with an error in a change of 23%, against a bar of 9% and 39% for predicting no change", "least_change_taken_as_resolved": "26%"}, "mean bond length": {"bar": "missed, with an error in a change of 2.7% among films, against a bar of 2% and 22% for predicting no change", "least_change_taken_as_resolved": "4%"}, "mean coordination number": {"bar": "missed, with an error in a change of 13% (15% among films), against a bar of 10% and 69% for predicting no change", "least_change_taken_as_resolved": "17%"}}}, "atoms_in_the_cell": {"Al": 4, "N": 8, "O": 58, "Si": 32}, "density_g_per_cm3": 2.28, "youngs_modulus_gpa": 87.581, "mean_coordination": 4.028, "mean_bond_length_angstrom": 1.653, "formation_energy_ev_per_atom": -2.707, "static_dielectric_constant": 4.341, "refractive_index": 1.517, "tauc_gap_ev": 6.64, "bulk_modulus_gpa": 58.983, "shear_modulus_gpa": 34.962, "electronic_dielectric_constant": 2.271, "hse06_gap_between_levels_at_gamma_ev": 4.739, "failures": [], "structure_from_the_learned_potential": {"cubic_cell_side_angstrom": 11.437, "positions_angstrom": {"Al": [[8.87, 9.51, 6.221], [11.395, 5.89, 9.576], [8.356, 9.046, 1.476], [10.855, 8.011, 2.103]], "N": [[0.963, 0.04, 7.102], [10.331, 7.484, 9.493], [7.609, 5.999, 4.438], [3.006, 6.955, 6.969], [10.382, 3.276, 1.307], [6.042, 3.751, 3.989], [10.296, 5.522, 11.07], [9.972, 9.814, 7.613]], "O": [[2.592, 8.841, 9.011], [3.408, 9.099, 2.242], [11.113, 4.457, 8.68], [10.491, 0.346, 3.277], [4.739, 2.209, 5.753], [10.997, 3.729, 3.933], [9.828, 9.363, 2.681], [6.826, 5.704, 1.929], [0.243, 9.945, 9.4], [7.16, 4.777, 8.966], [7.128, 9.188, 7.133], [10.925, 0.599, 0.776], [2.622, 6.781, 2.928], [8.084, 6.736, 7.015], [7.943, 10.812, 2.442], [4.55, 9.347, 7.226], [5.17, 7.157, 3.274], [7.884, 6.845, 10.566], [7.426, 8.135, 2.591], [1.245, 4.671, 2.33], [7.949, 4.181, 0.229], [9.578, 2.497, 10.587], [10.995, 3.184, 6.442], [7.978, 9.67, 11.299], [1.614, 6.396, 9.379], [3.621, 8.495, 4.812], [9.583, 7.818, 0.825], [8.682, 3.432, 4.886], [0.595, 8.002, 7.577], [6.095, 10.212, 9.36], [3.504, 1.151, 7.677], [5.585, 7.29, 6.147], [8.791, 10.714, 4.977], [6.878, 4.228, 6.464], [1.464, 5.716, 4.907], [5.893, 0.209, 7.13], [6.114, 1.357, 2.605], [6.294, 0.037, 0.358], [5.58, 3.502, 1.206], [9.984, 5.52, 5.691], [5.704, 2.629, 8.161], [0.874, 8.507, 1.402], [9.242, 8.121, 5.255], [0.929, 2.011, 2.491], [2.369, 9.919, 11.366], [1.3, 2.391, 8.414], [3.814, 4.724, 5.441], [10.251, 0.892, 8.647], [11.287, 6.729, 3.139], [1.814, 4.505, 7.127], [6.103, 7.173, 8.725], [5.736, 5.517, 10.945], [8.309, 2.623, 8.194], [7.961, 0.521, 9.839], [8.364, 1.472, 1.169], [3.931, 2.839, 3.33], [1.462, 10.895, 2.239], [2.215, 0.147, 9.518]], "Si": [[6.753, 6.796, 3.112], [8.812, 6.619, 5.515], [9.47, 7.0, 10.833], [4.944, 1.557, 7.199], [5.848, 10.167, 7.752], [7.089, 10.767, 10.54], [0.567, 3.614, 7.669], [4.516, 3.449, 4.763], [11.049, 11.113, 7.915], [1.896, 10.053, 9.838], [2.522, 5.494, 6.104], [1.952, 0.934, 8.089], [7.324, 4.338, 4.886], [7.006, 3.568, 7.926], [0.307, 0.549, 2.235], [10.882, 8.684, 8.507], [1.995, 7.498, 8.277], [1.266, 5.991, 3.319], [9.557, 4.157, 0.103], [9.853, 1.786, 0.682], [0.191, 3.46, 2.496], [6.708, 6.088, 9.778], [2.047, 9.569, 1.461], [4.135, 8.053, 6.279], [3.732, 7.889, 3.292], [6.717, 7.506, 7.265], [7.115, 0.57, 1.643], [9.304, 10.698, 3.481], [6.497, 4.743, 0.721], [8.974, 1.615, 9.242], [5.442, 2.838, 2.671], [10.183, 3.952, 5.281]]}}, "structure_relaxed_by_dft": {"cubic_cell_side_angstrom": 11.424, "positions_angstrom": {"Al": [[8.862, 9.504, 6.214], [11.377, 5.879, 9.577], [8.352, 9.043, 1.473], [10.835, 7.999, 2.11]], "N": [[0.961, 0.031, 7.095], [10.323, 7.479, 9.493], [7.617, 5.997, 4.426], [3.009, 6.939, 6.97], [10.356, 3.27, 1.317], [6.035, 3.762, 3.97], [10.284, 5.517, 11.065], [9.959, 9.804, 7.609]], "O": [[2.596, 8.824, 9.003], [3.411, 9.082, 2.23], [11.085, 4.452, 8.674], [10.469, 0.356, 3.272], [4.775, 2.215, 5.736], [10.999, 3.715, 3.938], [9.818, 9.36, 2.679], [6.843, 5.687, 1.924], [0.251, 9.942, 9.38], [7.136, 4.785, 8.954], [7.121, 9.181, 7.118], [10.91, 0.592, 0.77], [2.613, 6.773, 2.927], [8.083, 6.732, 7.009], [7.928, 10.797, 2.438], [4.543, 9.337, 7.212], [5.166, 7.132, 3.255], [7.873, 6.841, 10.555], [7.42, 8.133, 2.588], [1.239, 4.67, 2.324], [7.927, 4.17, 0.204], [9.572, 2.493, 10.572], [10.978, 3.163, 6.445], [7.983, 9.667, 11.284], [1.61, 6.38, 9.374], [3.618, 8.474, 4.801], [9.569, 7.806, 0.837], [8.672, 3.416, 4.875], [0.595, 7.982, 7.567], [6.087, 10.197, 9.348], [3.493, 1.167, 7.633], [5.583, 7.279, 6.13], [8.764, 10.709, 4.975], [6.869, 4.227, 6.451], [1.466, 5.7, 4.906], [5.892, 0.213, 7.121], [6.102, 1.357, 2.61], [6.274, 0.036, 0.354], [5.569, 3.492, 1.194], [9.975, 5.502, 5.69], [5.691, 2.632, 8.162], [0.869, 8.484, 1.402], [9.254, 8.116, 5.256], [0.933, 2.006, 2.48], [2.355, 9.912, 11.353], [1.29, 2.382, 8.417], [3.821, 4.725, 5.451], [10.24, 0.893, 8.636], [11.261, 6.719, 3.152], [1.806, 4.494, 7.125], [6.092, 7.181, 8.711], [5.714, 5.53, 10.938], [8.299, 2.634, 8.185], [7.95, 0.528, 9.825], [8.346, 1.47, 1.162], [3.918, 2.847, 3.329], [1.452, 10.867, 2.246], [2.241, 0.147, 9.493]], "Si": [[6.755, 6.784, 3.105], [8.814, 6.614, 5.508], [9.457, 6.994, 10.829], [4.944, 1.563, 7.184], [5.842, 10.156, 7.74], [7.08, 10.757, 10.526], [0.558, 3.604, 7.67], [4.521, 3.457, 4.755], [11.041, 11.092, 7.917], [1.906, 10.045, 9.821], [2.521, 5.484, 6.107], [1.952, 0.933, 8.067], [7.319, 4.335, 4.873], [6.991, 3.575, 7.916], [0.307, 0.545, 2.234], [10.865, 8.668, 8.497], [1.995, 7.479, 8.273], [1.26, 5.984, 3.32], [9.537, 4.156, 0.109], [9.837, 1.782, 0.684], [0.192, 3.454, 2.493], [6.687, 6.095, 9.77], [2.043, 9.548, 1.461], [4.13, 8.039, 6.271], [3.733, 7.873, 3.28], [6.712, 7.5, 7.25], [7.096, 0.57, 1.641], [9.283, 10.689, 3.48], [6.482, 4.738, 0.714], [8.965, 1.621, 9.227], [5.427, 2.838, 2.663], [10.172, 3.932, 5.279]]}}, "run_times": ["melt and quench on the learned potential PET-MAD-S 1.6 (with VASP's single points, to correct its pressure), 6 runs (97 to 102 atoms): 3,459 to 5,786 s each on 4 vCPUs (AMD EPYC, Intel Xeon).", "r²SCAN+rVV10 relaxation in VASP, 6 runs (97 to 102 atoms): 237 to 842 s each on 16 vCPUs (AMD EPYC, Intel Xeon).", "r²SCAN response to a field in VASP, 4 runs (97 to 102 atoms): 805 to 2,340 s each on 16 vCPUs (AMD EPYC, Intel Xeon).", "r²SCAN+rVV10 force constants in VASP, 4 runs (97 to 102 atoms): 470 to 1,044 s each on 16 vCPUs (AMD EPYC, Intel Xeon).", "r²SCAN+rVV10 elastic constants in VASP, 6 runs (97 to 102 atoms): 633 to 1,808 s each on 16 vCPUs (AMD EPYC, Intel Xeon).", "HSE06 levels in VASP, 4 runs (97 to 102 atoms): 151 to 177 s each on 16 vCPUs (AMD EPYC, Intel Xeon).", "r²SCAN optical spectrum in VASP, 4 runs (97 to 102 atoms): 413 to 809 s each on 16 vCPUs (AMD EPYC, Intel Xeon).", "r²SCAN response to a field in VASP (again, by damped steps, as the Born charges had missed their sum rule), 2 runs (102 atoms): 2,378 to 2,935 s each on 16 vCPUs (AMD EPYC)."]}